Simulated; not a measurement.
{"film": "amorphous In–Ga–Zn oxide (In:Ga:Zn = 3:1:1)", "defect": "one added H", "method": "Plane-wave PAW DFT in VASP 6.6.1, with the potentials In_d, Ga_d_GW, Zn, O and H, at 450 eV, in a periodic amorphous cell of about 72 metal atoms, made self-consistent at the one k-point (¼, ¼, ¼). Each run begins with a rough one in PBEsol, which in a charged cell gives a BRMIX warning, as it starts from neutral atoms. Every run is a single point at a structure that r²SCAN relaxed in our DFT code, in a cell that a learned potential had quenched. A defect's structure is a minimum from a search about one site. It needn't be the lowest there, nor its charge the stable one. The cell has one defect for about 100 O, and a uniform background cancels any charge. Its O are matched to the perfect film's by the least movement, which also names any vacant site, and a distance from the defect is from the nearest of that site and its H. r²SCAN and LAK are meta-GGAs, and HSE06 is a screened hybrid. A shift is a core electron's binding energy, as XPS sees it, less its element's mean in the perfect cell. An initial-state shift has no hole, and is that of the depth of r²SCAN's 1s level, for the metals too. A shift with the hole comes from the cost in total energy of taking an electron from one atom's O 1s, In 3d, Ga 2p or Zn 2p shell and out of the cell, while the valence electrons relax, without spin, and the atoms and the other core electrons are held. That cost less the 1s level's depth is set against its mean over eight O, or two atoms of that metal, drawn at random from the perfect cell, and the difference is added to the initial-state shift. A defect's cell is aligned with the perfect one on the levels of the half of the atoms that lie furthest from the defect. The atoms described are any hydroxyl's O, the nearest metal to any H on metal and, where electrons are trapped, the nearby metal or pair of metals whose spheres gain most s electrons in r²SCAN. Beside an H, those must also match the metals that hold the electrons in our DFT code. If that leaves no O or no metal, the most changed one is added, which is that within 4 Å whose 1s level the defect moves most, up or down. In, Ga and Zn count as bonded to O within 2.65, 2.35 and 2.5 Å, and to H within 2.45, 2.2 and 2.25, and H to O within 1.3.", "film's_making": "The film is modelled by 8 cubic, periodic and stoichiometric cells of 168 atoms, with no surface and no hydrogen of their own. A learned potential cooled each from a melt, at 10 K/ps from 1,900 to 700 K, at no pressure. r²SCAN relaxed the cells to zero pressure, though a cube keeps a shear stress of about 1 GPa, and aged them: it put a vacancy (neutral, and +2) or a proton at each O, or a hydride beside each metal atom, relaxed, undid that and relaxed again, and kept any form that was over 0.04 eV lower with no O–O or metal–metal bond. A wider search can still find lower ones. A sputtered or ALD film isn't made so, and its structure may differ.", "known_errors": "An initial-state shift can have the wrong sign beside a defect: in our first 450 or so defects, r²SCAN's hole added 0.4 to 1.0 eV at a hydroxyl, and took 0.3 to 1.0 eV from a metal with trapped electrons, 0.2 ± 0.1 from a hydride's metal and 0.1 ± 0.2 from an O beside a vacancy. Beside a charged defect that was alone, with no free carriers, the shifts would be roughly 0.2 eV higher for each positive charge and lower for each negative one, which can be 100% of them, and that isn't added. The few drawn atoms leave the zero of the shifts with a hole unsure by about 0.04 eV, or 8% of a shift of 0.5 eV. In five defects' cells, a cutoff of 600 eV or four k-points moved r²SCAN's shifts by at most 0.01 eV, or 2% of their mean size. Between gases, such shifts were within about 5% of those of PySCF with all electrons, though each metal had only two or three gases. No larger cell was tried, and no second code has repeated a film.", "lab_check": "Against hydroxyls' measured O 1s shifts in eight crystalline hydroxides and oxyhydroxides, r²SCAN's were 14% (0.16 eV) off on average, mostly too small, which passes our bar of 25%. LAK's and HSE06's were 12% off. In amorphous InGaZnO₄, ZnGa₂O₄ and ZnAl₂O₄, seven separations of O 1s from a metal's line, less the same in that metal's own oxide, were 92% (0.23 eV) off in r²SCAN, which misses that bar, though the sources themselves scatter by 0.1 to 0.3 eV. The shifts of metal–metal bonds in GaSe and InSe had the right sign and were 33% too small, but are too few for a test. No shift at a vacancy or a hydride was checked.", "series": "XPS shifts: added H atoms in amorphous In–Ga–Zn oxide (In:Ga:Zn = 3:1:1)", "cell": {"name": "cell 8, site 110", "atoms_with_no_defect": "In42 Ga14 Zn14 O98", "side_Å": 12.97, "film's_density_g/cm³": 6.27}, "charge": "−1", "hydrogen_is": "H on metal", "atoms_within_4_Å_of_the_defect_or_described_below,_by_their_numbers_in_this_cell,_xyz_in_Å": "H 168: 0.00 0.00 0.00; Zn 64: -1.11 0.02 1.32; In 31: -0.26 0.56 -1.65; O 110: 0.68 -0.58 2.04; O 70: 1.39 -0.63 -2.16; O 147: -2.40 0.02 -1.29; O 82: -1.79 -1.87 0.88; O 144: 0.34 2.52 -1.06; O 157: -1.61 1.94 1.12; Zn 69: 1.62 -1.99 1.07; Ga 48: -0.26 3.08 0.54; O 136: 2.92 1.20 0.58; In 35: 3.09 -0.25 -0.93; Ga 42: -2.50 -1.85 -1.00; In 33: 2.00 1.11 2.50; O 120: -1.10 -3.03 -1.46; O 89: 1.60 -3.14 -0.64; O 76: -1.61 -0.10 3.37; Zn 67: -0.36 -3.72 0.27; In 16: -3.41 1.59 -0.20; O 132: -0.72 1.10 -3.54; In 19: -0.49 -1.98 3.20; O 163: 1.18 3.20 1.68; In 18: 0.85 -2.62 -2.62; O 145: 3.46 -1.61 0.74", "about_this_form": ["This form came from a search for H on metal, which usually isn't the lowest at this charge: in r²SCAN a hydroxyl beside a metal–metal bond is often lower."], "atoms": [{"line": "O 1s of atom 147", "is": "the most changed O within 4 Å", "neighbours_(and_how_many_O_each_metal_has)": "Ga at 1.90 Å (5 O), In at 2.17 Å (6 O), In at 2.23 Å (4 O), In at 2.41 Å (5 O)", "from_the_defect_Å": 2.73, "in_the_perfect_film": "Ga at 1.92 Å (5 O), In at 2.08 Å (4 O), Zn at 2.09 Å (5 O), In at 2.22 Å (6 O)", "moved_from_there_Å": 0.76, "initial-state_shift_in_r²SCAN_eV": -0.04, "of_which_the_change_from_the_perfect_film_eV": -0.57, "shift_with_the_hole_eV": {"r²SCAN": -0.04, "LAK": -0.03, "HSE06": -0.04}}, {"line": "Zn 2p of atom 64", "is": "the nearest metal to an H on metal", "neighbours": "O at 2.00, 2.02, 2.05 and 2.11 Å; H at 1.72 Å; nearest metal In at 2.81 Å", "from_the_defect_Å": 1.72, "in_the_perfect_film": "O at 1.94, 2.00, 2.09, 2.12 and 2.15 Å; nearest metal In at 2.77 Å", "moved_from_there_Å": 0.17, "initial-state_shift_in_r²SCAN_eV": 0.31, "of_which_the_change_from_the_perfect_film_eV": 0.37, "shift_with_the_hole_eV": {"r²SCAN": 0.13, "LAK": 0.11, "HSE06": 0.08}}], "other_atoms_within_4_Å": {"columns": "the atom (and its neighbours), its distance from the defect in Å, its initial-state shift in r²SCAN, and the change in that from the perfect film, in eV", "rows": ["In 31 (4 O and 1 H, was 4 O) 1.76 -0.22 -0.27", "O 110 (In2Zn2) 2.22 -0.29 -0.02", "O 70 (In3) 2.64 -0.34 -0.39", "O 82 (InGaZn2, was In2GaZn2) 2.73 -0.14 0.06", "O 144 (In2Ga) 2.76 0.05 -0.33", "O 157 (In2GaZn) 2.76 0.42 0.17", "Zn 69 (4 O) 2.78 0.21 0.09", "Ga 48 (4 O) 3.14 0.20 0.00", "O 136 (In3) 3.21 -0.30 0.04", "In 35 (5 O) 3.24 0.10 0.09", "Ga 42 (5 O) 3.27 -0.04 -0.09", "In 33 (6 O) 3.39 -0.16 -0.02", "O 120 (InGaZn2) 3.53 0.08 0.04", "O 89 (In2Zn3, was In2Zn2) 3.58 -0.53 0.35", "O 76 (In2GaZn) 3.74 0.06 -0.04", "Zn 67 (6 O) 3.75 -0.04 0.07", "In 16 (6 O) 3.77 -0.15 -0.12", "O 132 (In2Zn) 3.78 -0.35 -0.12", "In 19 (5 O, was 6 O) 3.79 0.03 -0.05", "O 163 (In2Ga2) 3.80 0.57 0.01", "In 18 (6 O) 3.81 0.00 0.08", "O 145 (In3Zn) 3.89 -0.24 -0.13"]}, "initial-state_shifts_in_r²SCAN_of_the_cell's_98_O": {"mean_change_from_the_perfect_film_of_the_13_within_4_Å_eV": -0.07, "greatest_eV": {"here": 0.95, "at_the_same_sites_in_the_perfect_film": 0.95}, "number_over_+0.8_eV": {"here": 1, "at_the_same_sites_in_the_perfect_film": 2}}, "rough_addition_to_the_shifts_beside_the_defect_if_it_were_alone,_with_no_background_or_free_carriers,_as_a_point_charge_in_the_film's_calculated_static_permittivity_eV": -0.18, "mean_seconds_for_one_hole_on_16_vCPUs,_with_the_last_two_starting_from_r²SCAN's_orbitals": {"the start in PBEsol": 299, "r²SCAN": 454, "LAK": 638, "HSE06": 3147}, "run_times": ["r²SCAN ground state, with core levels and field gradients, in VASP, 2 runs (168 to 169 atoms): 690 to 704 s each on 16 vCPUs (AMD EPYC, Intel Xeon).", "single points with a core hole in r²SCAN, then LAK, then HSE06, in VASP, 2 runs (169 atoms): 3,952 to 5,127 s each on 16 vCPUs (AMD EPYC).", "LAK ground state, with core levels and field gradients, in VASP (169 atoms): 1,131 s on 16 vCPUs (Intel Xeon).", "HSE06 ground state, with core levels and field gradients, in VASP (169 atoms): 3,188 s on 16 vCPUs (AMD EPYC)."]}